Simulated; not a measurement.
{"formula": "Sc2Mg2Ag2AuIn", "space_group": "P-4m2", "property": "Mössbauer parameters", "of": {"nucleus": "197Au"}, "method": {"name": "r²SCAN", "program": "dft", "known_error": "Those of linear gold(I) were 11 to 38% too small, and those of square-planar gold(III) up to 1.9 mm/s off, most of all where the measured one is near zero."}, "notes": ["Spin–orbit coupling is left out, which can move the gradients at and beside Au and In. In our tests it moved some heavy elements' by next to nothing, and Bi's in Bi₂Se₃ by over half.", "The line was fitted to shifts from −1.47 to +2.45 mm/s, so one outside that range may be further off."], "values": {"sites": {"Au": {"isomer_shift_mm_per_s": null, "quadrupole_splitting_mm_per_s": -0.08, "Vzz_1e21_V_per_m2": -0.74, "asymmetry": 0, "Vzz_axis": "along c"}}}, "structure": {"cell": {"a": 4.77, "c": 6.831}, "sites": [["Sc", "2g", 0, 0.5, 0.2358], ["Mg", "2g", 0, 0.5, 0.7606], ["Ag", "1a", 0, 0, 0], ["Ag", "1c", 0.5, 0.5, 0.5], ["Au", "1b", 0.5, 0.5, 0], ["In", "1d", 0, 0, 0.5]], "relaxed_in": "r²SCAN", "starting_structure": "a calculated one from the Open Quantum Materials Database"}, "ground_state": {"method": "r²SCAN", "program": "dft", "energy_above_hull_meV_per_atom": 23, "magnetic_order": "none"}, "notes_on_the_results": {"notes": ["The parameters are for atoms at rest. Velocities are for the γ ray of 77.3 keV. The splitting has the sign of eQVzz, for the ground level's tabulated quadrupole moment Q of +547 mb (Stone, IAEA, INDC(NDS)-0833, 2021).", "At Au the isomer shift comes out as +5.26 mm/s.", "At Au, a coarser mesh of k-points changes the quadrupole splitting by 0.02 mm/s.", "By Löwdin's projections in the DFT code, Au's d orbitals hold 9.67 electrons, and dxy + dx²−y² − (dxz + dyz)/2 − dz² is 0.00, with z along the axis of Vzz. These counts move charge from anions to cations, so they compare only between sites with like neighbours, and to about 0.03 electron. A positive imbalance makes Vzz more positive, but uneven p orbitals, which aren't counted, often outweigh it.", "The isomer shift is against a source in Pt, from the density at the nucleus by a straight line that is fitted to the measured shifts of 12 sites. It misses those by nearly a fifth of their range, so the shift isn't given as a value."]}, "run_times": {"this_property": ["r²SCAN single point with electric field gradients (8 atoms, 2,592 k-points): 1.9 min on 4 vCPUs (Intel Xeon).", "r²SCAN single point with electric field gradients on a coarser k-mesh as a check (8 atoms, 1,210 k-points): 95 s on 4 vCPUs (Intel Xeon).", "r²SCAN single point (8 atoms, 576 k-points): 42 s on 4 vCPUs (AMD EPYC).", "Together these used 17 vCPU-minutes."]}}